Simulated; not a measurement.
{"formula": "Ce4C2IBr4", "space_group": "C2/m", "property": "plasma frequency and Fermi velocity", "method": {"name": "r²SCAN+rVV10", "program": "The DFT code and BoltzTraP2 26.3.1", "known_error": "In our tests on 28 metals, its plasma frequencies missed the measured ones by 13% in the median and were mostly too high, most of all in the magnets Fe and FeSn, at 1.7 and 2.6 times the measured."}, "notes": ["BoltzTraP2 interpolated the bands from 973 irreducible k-points. The sums over the Fermi surface are at 300 K, without spin–orbit coupling. The plasma frequency is Drude's, unscreened. All electrons are taken to have one mean free path λ, which isn't calculated. Correlations that make electrons heavier are left out.", "These are the figures of the magnetic order that is given, and can change much with that order.", "Where Ce's 4f states lie at the Fermi level, their correlation can make the real velocity and plasma frequency far lower.", "The remaining notes are on the crystal's structure and ground state.", "r²SCAN leaves the 4f electron of trivalent Ce at the Fermi level, which can make an insulator a metal. A partly filled 4f shell has several states in r²SCAN, and a calculation can end in one that is up to 0.1 eV per atom above the lowest.", "Without a U, r²SCAN+rVV10 can turn an insulating oxide or halide with moments into a metal.", "r²SCAN+rVV10 can give a metal moments that are too large, or that the real one lacks, and can choose the wrong order."], "caution": "Some of these results are doubtful; see the notes after them.", "structure": {"cell": {"a": 19.295, "b": 3.959, "c": 8.566, "beta": 108.21}, "sites": [["Ce", "4i", 0.163, 0, 0.6185], ["Ce", "4i", 0.5009, 0, 0.693], ["C", "4i", 0.0386, 0, 0.5278], ["I", "2a", 0, 0, 0], ["Br", "4i", 0.3344, 0, 0.6535], ["Br", "4i", 0.3352, 0, 0.1187]], "relaxed_in": "r²SCAN+rVV10", "starting_structure": "a calculated one from the Open Quantum Materials Database"}, "values": {"plasma_frequency_eV": 1.36, "rms_fermi_velocity_1e5_m_per_s": 3.72, "resistivity_times_mean_free_path_1e-16_ohm_m2": 99.6, "lowest_plasma_frequency_eV": 0.15, "highest_plasma_frequency_eV": 2.34, "resistivity_times_mean_free_path_along_best_axis_1e-16_ohm_m2": 33.9, "resistivity_times_mean_free_path_along_worst_axis_1e-16_ohm_m2": null, "spin_polarisation_of_current_percent": 32}, "ground_state": {"method": "r²SCAN+rVV10", "program": "dft", "energy_above_hull_meV_per_atom": 1, "magnetic_order": "ferrimagnetic", "kind_of_order_is_decided_in_this_method": false}, "notes_on_the_results": {"notes": ["The plasma frequency is 2.34 eV along b, 0.28 along c and 0.15 normal to the bc plane, with a root mean square of 1.36.", "The resistivity times λ is 33.9 × 10⁻¹⁶ Ω m² along b, 2100 at 2° from c and 6700 at 2° from the normal to the bc plane, with a harmonic mean of 99.6. A product of over 999 isn't given as a value, since it is only rough, and the k-mesh's noise can make it far too low.", "The mean plasma frequency is 1.11 eV for the majority spin and 0.79 eV for the minority spin, which add in squares. In these sums the two spins have 0.09 and 0.05 states per eV and atom, with root-mean-square velocities of 3.73 and 3.69 × 10⁵ m/s. With one relaxation time, the current's spin polarisation is 32%, in favour of the majority spin.", "A plasma frequency under 0.2 eV may be mostly the k-mesh's noise.", "Its free electrons move almost only along one direction. Such a metal often opens a gap by a Peierls distortion, which needs a larger cell or less symmetry than the relaxation allows.", "The remaining notes are on the crystal's structure and ground state.", "The magnetic order is undecided, since the lowest states are too close to rank with confidence."]}, "run_times": {"this_property": ["r²SCAN+rVV10 single point with band energies, 5 runs (11 atoms, 330 k-points, spin-polarised): from 92 s (bands at 340 k-points) to 4.0 min (bands at 320 k-points) on 16 vCPUs (Intel Xeon), summing to 13 min.", "BoltzTraP2, band interpolation and Boltzmann transport, 3 runs (11 atoms, 10 bands): from 3 s (148 irreducible k-points) to 5 s (973 irreducible k-points) on 4 vCPUs (AMD EPYC), summing to 11 s.", "Together these used 3.4 vCPU-hours."]}}